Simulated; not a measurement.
{"formula": "Ni2Pt", "space_group": "Fmm2", "property": "relaxed structure and formation energy", "method": {"name": "r²SCAN", "program": "dft", "known_error": "On magnetic metals in our tests, it missed measured formation enthalpies by 0.08 eV per atom and volumes by 2% on average. Its competing phases and elements may have used any of our builds. Put on one zero, their energies agreed within 0.13 meV per atom in nine of ten, but about one magnetic run in fifty ended in another state."}, "notes": ["A learned potential took the relaxation's first steps, and DFT finished it. No distortion of lower symmetry was looked for, except any that an order of spins or orbitals brings, so the crystal may be unstable against one.", "The values with spin–orbit coupling rest on a further run, with no atom moved and the spins started along c. All the others leave it out.", "The hull is built from a list of measured and predicted phases of these elements, in the same method. Most of those were relaxed by a learned potential and then loosely by DFT, which in a few left the potential's cell as it was.", "In our tests the cohesive energies of 22 transition metals missed by 0.4 eV per atom on average, and a compound carries its elements' errors in proportion.", "The states at the Fermi level are averaged over about 0.1 eV.", "A label such as Ni1 counts that element's sites, in the structure's order.", "The formation energy is relative to ferromagnetic fcc Ni and fcc Pt.", "r²SCAN can give a metal moments that are too large, or that the real one lacks, and can choose the wrong order."], "values": {"formation_energy_eV_per_atom": -0.071, "energy_above_hull_meV_per_atom": 33, "cohesive_energy_eV_per_atom": 5.07, "band_gap_eV": 0.0, "states_at_fermi_level_per_eV_per_atom": 1.08, "unenhanced_sommerfeld_coefficient_mJ_per_K2_per_mol_of_atoms": 2.55, "density_g_per_cm3": 13.99, "volume_Å3_per_atom": 12.36, "magnetic_order": "ferromagnetic", "kind_of_order_is_decided_in_this_method": true, "net_moment_μB_per_formula_unit": 2.02, "formation_energy_with_spin_orbit_eV_per_atom": -0.068, "band_gap_with_spin_orbit_eV": 0.0, "states_at_fermi_level_with_spin_orbit_per_eV_per_atom": 1.11, "dimensions_of_bonding": 3, "is_polar": true, "nearest_neighbours_Å": {"Ni–Ni": 2.43, "Ni–Pt": 2.51}, "neighbours": {"Ni1 and Ni5": "9 Ni at 2.43 to 2.62 Å and 3 Pt at 2.52 to 2.62 Å [cuboctahedron]", "Ni2": "8 Ni at 2.43 to 2.75 Å and 4 Pt at 2.60 Å [cuboctahedron]", "Ni3": "7 Pt (1 at 2.56, 2 at 2.62 and 4 at 2.65 Å) and 5 Ni (4 at 2.60 and 1 at 2.75 Å) [cuboctahedron]", "Ni4": "6 Pt (1 at 2.51, 4 at 2.59 and 1 at 2.80 Å) and 6 Ni (4 at 2.57 and 2 at 2.62 Å) [cuboctahedron]", "Ni6": "7 Ni at 2.50 to 2.62 Å and 5 Pt (4 at 2.56 and 1 at 2.74 Å) [cuboctahedron]", "Pt1": "12 Ni at 2.51 to 2.62 Å [cuboctahedron]", "Pt2 and Pt3": "8 Ni at 2.52 to 2.80 Å and 4 Pt at 2.62 to 2.70 Å [cuboctahedron]"}, "lowest_mixture_of_other_formulas": [{"formula": "Ni3Pt", "space_group": "Pm-3m", "share_of_atoms": 0.667, "formation_energy_eV_per_atom": -0.09, "structure_is_from": "the Materials Project"}, {"formula": "NiPt", "space_group": "P4/mmm", "share_of_atoms": 0.333, "formation_energy_eV_per_atom": -0.132, "structure_is_from": "the Materials Project"}], "energy_above_that_mixture_meV_per_atom": 33}, "structure": {"cell": {"a": 5.242, "b": 7.262, "c": 15.584}, "sites": [["Ni", "4a", 0, 0, 0], ["Ni", "4a", 0, 0, 0.1562], ["Ni", "4a", 0, 0, 0.3326], ["Ni", "4a", 0, 0, 0.6585], ["Ni", "8b", 0.25, 0.25, 0.0778], ["Ni", "8b", 0.25, 0.25, 0.4172], ["Pt", "4a", 0, 0, 0.4972], ["Pt", "4a", 0, 0, 0.8381], ["Pt", "8b", 0.25, 0.25, 0.2414]], "relaxed_in": "r²SCAN", "before_relaxation": {"source": "a calculated one from the Alexandria database", "space_group": "Fmm2", "cell": {"a": 5.289, "b": 7.312, "c": 15.753}, "sites": [["Ni", "4a", 0, 0, 0], ["Ni", "4a", 0, 0, 0.156], ["Ni", "4a", 0, 0, 0.3318], ["Ni", "4a", 0, 0, 0.6583], ["Ni", "8b", 0.25, 0.25, 0.078], ["Ni", "8b", 0.25, 0.25, 0.4165], ["Pt", "4a", 0, 0, 0.4967], ["Pt", "4a", 0, 0, 0.8378], ["Pt", "8b", 0.25, 0.25, 0.2417]]}}, "notes_on_the_results": {"notes": ["Another structure of this formula, one from Alexandria in space group Cmcm, lies 26 meV per atom below the crystal. That structure has a formation energy of −0.097 eV per atom and 12.3 Å³ per atom, and is listed with 6 atoms in its primitive cell. On its own mesh of k-points, that structure's gap is zero in r²SCAN."]}, "run_times": {"relaxation_and_ground_state": ["The learned potential PET-OMat, first guess at the structure, which DFT may not use (12 atoms): 8 s on 4 vCPUs (AMD EPYC).", "r²SCAN single point, 31 runs (12 atoms): from 17 s (240 k-points, light settings) to 1.7 min (240 k-points, spin-polarised, light settings) on 4 vCPUs (Intel Xeon), summing to 39 min.", "r²SCAN single point, 25 runs (spin-polarised): from 15 s (24 atoms, 120 k-points, light settings) to 2.2 min (12 atoms, 720 k-points) on 16 vCPUs, summing to 22 min.", "r²SCAN relaxation, 3 runs (spin-polarised): from 39 s (24 atoms, 144 k-points, 6 steps) to 58 s (24 atoms, 144 k-points, 5 steps) on 16 vCPUs, summing to 2.6 min.", "r²SCAN single point, with its SCF unconverged (12 atoms, 240 k-points, spin-polarised, light settings): 8.7 min on 4 vCPUs (Intel Xeon).", "r²SCAN single point (12 atoms, 240 k-points, spin-polarised, light settings): 98 s on 16 vCPUs (AMD EPYC).", "r²SCAN single point with band energies (12 atoms, 784 k-points, bands at 255 k-points, spin-polarised): 2.1 min on 16 vCPUs (Intel Xeon).", "r²SCAN single point with density of states (12 atoms, 135 k-points, 1,080-point k-mesh for the density of states, spin-polarised): 21 s on 16 vCPUs (AMD EPYC).", "r²SCAN+SOC single point with density of states (12 atoms, 135 k-points, 1,080-point k-mesh for the density of states): 2.2 min on 16 vCPUs (Intel Xeon).", "Together these used 11 vCPU-hours."]}}